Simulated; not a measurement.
{"formula": "Li3AgHg", "space_group": "C2/c", "property": "Bader charges", "method": {"name": "r²SCAN, with Bader's analysis of the density", "program": "our DFT code", "known_error": "In our tests on over 100 crystals, our DFT code's and VASP's mean charges of an element differed by 0.01 e in the median, and by about 0.3 e at most, in perchlorates, where our DFT code's match a calculation with all the electrons."}, "notes": ["A Bader charge is not an oxidation state: in a salt it's usually smaller, and in an alloy it also counts how the atoms share the space.", "Our own script averages the atoms' charges, and gives any maximum of the density on a bond between two like atoms of a non-metal or metalloid to those atoms.", "Electrons between the atoms, as in an electride, count as an atom's unless the density has a maximum there.", "The values leave out spin–orbit coupling."], "values": {"mean_charges_e": {"Li": 0.85, "Ag": -1.16, "Hg": -1.39}, "mean_basin_volumes_Å3": {"Li": 3.8, "Ag": 34.0, "Hg": 38.4}}, "structure": {"cell": {"a": 4.811, "b": 14.777, "c": 4.813, "beta": 101.91}, "sites": [["Li", "4e", 0, 0.0529, 0.25], ["Li", "4e", 0, 0.2495, 0.25], ["Li", "4e", 0, 0.4456, 0.25], ["Ag", "4e", 0, 0.8506, 0.25], ["Hg", "4e", 0, 0.6472, 0.25]], "relaxed_in": "r²SCAN", "starting_structure": "a calculated one from the Alexandria database"}, "ground_state": {"method": "r²SCAN", "program": "our DFT code", "energy_above_hull_meV_per_atom": 15, "magnetic_order": "none"}, "run_times": {"this_property": ["Our DFT code, r²SCAN single point with Bader charges (10 atoms, 512 k-points): 22 s on 16 vCPUs (Intel Xeon)."]}}